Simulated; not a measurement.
{"formula": "Pu2N2F", "space_group": "C2/m", "property": "orbital make-up of the electronic states", "method": {"name": "r²SCAN, with Löwdin's projections of the states", "program": "our DFT code", "known_error": "In our tests on 61 crystals, our DFT code and VASP agreed within 0.05 eV on a centre and 1 point on a share nine times in ten, but another choice of orbitals often changes a share by 10 to 60% of itself, and typically moves a centre by 0.1 eV, or by 0.3 for an early metal's d and 0.7 for a metal's p."}, "notes": ["Our DFT code projects the states on free atoms' orbitals, made orthogonal by Löwdin's method, and our own script averages over energy, so counts and shares are approximate.", "A shell's centre is the mean energy of the middle 80% of its filled states, over all its element's atoms, and its marks are the means around their 10% and 90% points. Its count includes its share of the bonds, so a formally empty shell has one too.", "What a shell has below the lowest energy that is counted, as in the 2s bands of N, O and F, is left out, so its count can be short.", "Energies are from the valence-band top, and states are counted down to −12 eV. A shell may have gaps between its marks, so its centre is a mean and needn't be a level. Weight in a distant band can pull a mark far out, and the centre too.", "In reality the 5f states of Pu are much changed by spin–orbit coupling and by correlation, which are left out, so their figures are only a rough guide.", "The shares of the highest filled and the lowest empty state are means over any states that are degenerate with them. Those within 0.3 eV can differ, since a flatter band nearby can outweigh that state.", "The rest of the states lies in shells that aren't named, such as most elements' outer s, or in no orbital, as between the atoms. Most metals' empty p shells aren't projected on, so their neighbours' counts and shares take in part of that weight.", "The d shell of Pu is wide enough to take in part of the neighbours' states, so its weight in the filled states can be too high.", "The remaining notes are on the crystal's structure and ground state.", "A partly filled 5f shell has several states in r²SCAN, and a calculation can end in one that is up to 0.1 eV per atom above the lowest, with another gap and another ranking of the magnetic orders. An order of the 5f electrons can distort a crystal far more here than it really does: in our tests it strained a cubic one by 3.5%.", "r²SCAN puts the filled 5f levels of plutonium too high and the empty ones too low, so the real gap may be much wider than r²SCAN's, as it was by 1.5 to 2 eV in our tests of three dioxides.", "r²SCAN can choose the wrong magnetic order, or give one to a crystal that really has none."], "caution": "The crystal's structure or ground state is in some doubt; see the notes after the results.", "structure": {"cell": {"a": 6.847, "b": 3.838, "c": 5.877, "beta": 93.08}, "sites": [["Pu", "4i", 0.3501, 0, 0.7304], ["N", "4i", 0.3322, 0, 0.346], ["F", "2a", 0, 0, 0]], "relaxed_in": "r²SCAN", "starting_structure": "a calculated one from the Alexandria database"}, "values": {"filled_shells": {"Pu 6d": {"electrons_per_atom": 1.5, "centre_eV": -3.72, "lower_mark_eV": -6.7, "upper_mark_eV": -1.7}, "Pu 5f": {"electrons_per_atom": 5.0, "centre_eV": -1.42, "lower_mark_eV": -3.3, "upper_mark_eV": -0.3}, "N 2p": {"electrons_per_atom": 3.8, "centre_eV": -3.28, "lower_mark_eV": -4.2, "upper_mark_eV": -2.0}, "F 2p": {"electrons_per_atom": 5.5, "centre_eV": -6.93, "lower_mark_eV": -7.2, "upper_mark_eV": -5.8}}, "shares_within_0.3_eV_of_the_valence_band_top_percent": {"Pu 5f": 92, "Pu 6d": 3, "N 2p": 3, "F 2p": 1, "the rest": 1}, "shares_within_0.3_eV_of_the_conduction_band_bottom_percent": {"Pu 5f": 91, "Pu 6d": 5, "N 2p": 3, "the rest": 1}, "shares_of_the_highest_filled_state_percent": {"Pu 5f": 92, "Pu 6d": 3, "N 2p": 3, "F 2p": 1, "the rest": 1}, "shares_of_the_lowest_empty_state_percent": {"Pu 5f": 86, "Pu 6d": 9, "N 2p": 3, "the rest": 2}, "other_spins_edge_below_the_valence_band_top_eV": 1.32, "other_spins_edge_above_the_conduction_band_bottom_eV": 1.12, "top_and_bottom_have_opposite_spins": false}, "ground_state": {"method": "r²SCAN", "program": "our DFT code", "energy_above_hull_meV_per_atom": 52, "magnetic_order": "ferromagnetic"}, "notes_on_the_results": {"notes": ["The remaining notes are on the crystal's structure and ground state.", "The crystal's relaxation began in space group P-3m1 with 5 atoms in the primitive cell, and didn't keep that symmetry.", "The ground state's moments on plutonium are the spins alone, without the orbital moments that spin–orbit coupling brings. The real moments on plutonium, and their order, may be quite different, or they may vanish."]}, "run_times": {"this_property": ["Our DFT code, r²SCAN single point with density of states (5 atoms, 405 k-points, 2,890-point k-mesh for the density of states, spin-polarised): 54 s on 16 vCPUs (Intel Xeon)."]}}